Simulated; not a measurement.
{"formula": "Cs2PdHg2H4", "space_group": "I4/mmm", "property": "orbital make-up of the electronic states", "method": {"name": "r²SCAN, with Löwdin's projections of the states", "program": "our DFT code", "known_error": "In our tests on 61 crystals, our DFT code and VASP agreed within 0.05 eV on a centre and 1 point on a share nine times in ten, but another choice of orbitals often changes a share by 10 to 60% of itself, and typically moves a centre by 0.1 eV, or by 0.3 for an early metal's d and 0.7 for a metal's p."}, "notes": ["Our DFT code projects the states on free atoms' orbitals, made orthogonal by Löwdin's method, and our own script averages over energy, so counts and shares are approximate.", "A shell's centre is the mean energy of the middle 80% of its filled states, over all its element's atoms, and its marks are the means around their 10% and 90% points. Its count includes its share of the bonds, so a formally empty shell has one too.", "Energies are from the valence-band top, and states are counted down to −12 eV, or −17 for Cs 5p and Hg 5d. A shell may have gaps between its marks, so its centre is a mean and needn't be a level. Weight in a distant band can pull a mark far out, and the centre too.", "The shares of the highest filled and the lowest empty state are means over any states that are degenerate with them. Those within 0.3 eV can differ, since a flatter band nearby can outweigh that state.", "The empty d shell of Cs isn't projected on, so the other atoms' shares take in part of that weight.", "These states are calculated without spin–orbit coupling, which would split Cs 5p and Hg 5d.", "The remaining notes are on the crystal's structure and ground state.", "With spin–orbit coupling a gap in r²SCAN is usually too narrow, so it needn't be nearer the real one than the gap without."], "caution": "Some of these results are doubtful; see the notes after them.", "values": {"filled_shells": {"Cs 5p": {"electrons_per_atom": 6.0, "centre_eV": -9.99, "lower_mark_eV": -10.2, "upper_mark_eV": -9.5}, "Pd 4d": {"electrons_per_atom": 9.3, "centre_eV": -3.48, "lower_mark_eV": -5.9, "upper_mark_eV": -2.4}, "Hg 5d": {"electrons_per_atom": 10.0, "centre_eV": -7.34, "lower_mark_eV": -7.7, "upper_mark_eV": -7.1}, "H 1s": {"electrons_per_atom": 1.3, "centre_eV": -3.6, "lower_mark_eV": -6.0, "upper_mark_eV": -2.6}}, "shares_within_0.3_eV_of_the_valence_band_top_percent": {"Pd 4d": 30, "H 1s": 11, "Hg 5d": 4, "the rest": 55}, "shares_within_0.3_eV_of_the_conduction_band_bottom_percent": {"H 1s": 13, "Pd 4d": 6, "the rest": 80}, "shares_of_the_highest_filled_state_percent": {"Pd 4d": 33, "H 1s": 14, "Hg 5d": 4, "the rest": 49}, "shares_of_the_lowest_empty_state_percent": {"H 1s": 12, "Pd 4d": 4, "the rest": 84}}, "structure": {"cell": {"a": 7.125, "c": 8.621}, "sites": [["Cs", "4d", 0, 0.5, 0.25], ["Pd", "2a", 0, 0, 0], ["Hg", "4e", 0, 0, 0.3229], ["H", "8h", 0.1645, 0.1645, 0]], "relaxed_in": "r²SCAN", "starting_structure": "a calculated one from the Alexandria database"}, "ground_state": {"method": "r²SCAN", "program": "our DFT code", "energy_above_hull_meV_per_atom": 54, "magnetic_order": "none"}, "notes_on_the_results": {"notes": ["The highest energy at which Cs 5p holds most of the states is −9.60 eV, and the next band begins 1.60 eV above that.", "The rest of the states lies in shells that aren't named, such as most elements' outer s, or in no orbital, as between the atoms. At the valence-band top and conduction-band bottom it is so large that the named shells are a poor description. Most metals' empty p shells aren't projected on, so their neighbours' counts and shares take in part of that weight.", "The remaining notes are on the crystal's structure and ground state.", "Without spin–orbit coupling, a narrow gap in r²SCAN of a compound of Sb, Te, Hg or Tl can be too wide as well as too narrow."]}, "run_times": {"this_property": ["Our DFT code, r²SCAN single point with density of states (9 atoms, 6×6×6 k-mesh, 11×11×11 k-mesh for the density of states): 22 s on 16 vCPUs (Intel Xeon)."]}}